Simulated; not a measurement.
{"formula": "Cu2MgMn4(PO4)6", "space_group": "P1", "property": "relaxed structure and formation energy", "method": {"name": "r²SCAN+U (U = 3 eV on Cu and 1.7 eV on Mn)", "program": "dft", "known_error": "On oxides, oxysalts and halides of mono- and divalent Cu in our tests, each left out of the fit of its elements' energies, it missed measured formation enthalpies by 0.02 eV per atom on average. Its competing phases and elements may have used any of our builds. Put on one zero, their energies agreed within 0.13 meV per atom in nine of ten, but about one magnetic run in fifty ended in another state."}, "notes": ["The hull is built from a list of measured and predicted phases of these elements, in the same method. Most of those were relaxed by a learned potential and then loosely by DFT, which in a few left the potential's cell as it was.", "The energies of the metals with a U, and of O₂, F₂ and Cl₂, each have a shift that is fitted to measured formation enthalpies.", "A label such as Cu1 counts that element's sites, in the structure's order.", "In our tests on ten oxides and oxychlorides of divalent Cu, the gap in r²SCAN with a U missed measured ones by 0.4 eV on average, and was from 1.0 too narrow to 0.4 too wide.", "r²SCAN+U can choose the wrong magnetic order, or give one to a crystal that really has none.", "Where Cu is beyond divalent, the gap and the moments can be false: r²SCAN with a U gave both to LaCuO₃, whose films are paramagnetic metals (Wang et al., arXiv:2504.07369, 2025)."], "caution": "Some of these results are doubtful; see the notes after them.", "values": {"formation_energy_eV_per_atom": -2.218, "energy_above_hull_meV_per_atom": 61, "band_gap_eV": 1.29, "gap_is_direct": false, "least_direct_gap_eV": 1.34, "density_g_per_cm3": 3.55, "volume_Å3_per_atom": 11.89, "magnetic_order": "ferrimagnetic", "kind_of_order_is_decided_in_this_method": true, "net_moment_μB_per_formula_unit": 14.0, "dimensions_of_bonding": 3, "is_polar": true, "nearest_neighbours_Å": {"P–O": 1.49, "Mn–O": 1.84, "Cu–O": 1.92, "Mg–O": 2.01}, "neighbours": {"Cu1 and Cu2": "6 O (4 at 1.92 to 2.06 and 2 at 2.56 to 2.73 Å) [2 more O at 3.16 to 3.20 Å]", "Mg": "7 O at 2.01 to 2.39 Å", "Mn1 and Mn2": "6 O (5 at 1.85 to 2.08 and 1 at 2.51 to 2.56 Å)", "Mn3": "6 O (4 at 1.85 to 1.99, 1 at 2.23 and 1 at 2.58 Å)", "Mn4": "5 O at 1.84 to 2.04 Å", "P1, P2, P3, P4, P5 and P6": "4 O at 1.49 to 1.60 Å", "O1 and O15": "1 P at 1.54 Å, 1 Mn at 1.86 to 1.88 Å (P–O–Mn 126 to 128°) and 1 Cu at 2.56 to 2.63 Å", "O2, O7 and O22": "1 P at 1.55 to 1.56 Å, 1 Cu at 1.97 to 2.01 Å and 1 Mn at 1.98 to 2.04 Å", "O3, O4, O5, O12, O13, O20 and O21": "1 P at 1.50 to 1.52 Å and 1 Mn at 1.84 to 1.97 Å (P–O–Mn 132 to 163°)", "O6, O11 and O14": "1 P at 1.52 to 1.53 Å, 1 Cu at 1.92 to 1.94 Å (P–O–Cu 141 to 152°) and 1 Mn at 2.51 to 2.58 Å", "O8 and O24": "1 P at 1.49 to 1.50 Å and 1 Mn at 2.07 to 2.08 Å (P–O–Mn 132 to 138°)", "O9 and O16": "1 P at 1.56 Å, 1 Mn at 1.97 to 2.01 Å and 1 Mg at 2.06 to 2.22 Å", "O10 and O23": "1 P at 1.57 to 1.58 Å, 1 Mn at 1.89 to 1.96 Å (P–O–Mn 124 to 125°), 1 Mg at 2.24 to 2.35 Å and 1 Cu at 2.69 to 2.73 Å", "O17": "1 P at 1.53 Å, 1 Mg at 2.01 Å and 1 Mn at 2.23 Å", "O18": "1 P at 1.56 Å, 1 Cu at 1.97 Å and 1 Mg at 2.13 Å", "O19": "1 P at 1.60 Å, 1 Mn at 1.99 Å, 1 Cu at 2.06 Å and 1 Mg at 2.39 Å"}, "shortest_distances_of_other_pairs_Å": {"Cu–Mn": 3.0, "Mg–Mn": 3.01, "Cu–Mg": 3.32}, "lowest_mixture_of_other_formulas": [{"formula": "MnPO4", "space_group": "P2_1/c", "share_of_atoms": 0.486, "formation_energy_eV_per_atom": -2.34, "structure_is_by_analogy": true}, {"formula": "CuMgP2O7", "space_group": "P-1", "share_of_atoms": 0.297, "formation_energy_eV_per_atom": -2.404, "structure_is_from": "the Materials Project"}, {"formula": "Cu3(PO4)2", "space_group": "P-1", "share_of_atoms": 0.088, "formation_energy_eV_per_atom": -1.772, "structure_is_from": "the Materials Project"}, {"formula": "CuMn2(PO4)2", "space_group": "P-1", "share_of_atoms": 0.088, "formation_energy_eV_per_atom": -2.229, "structure_is_from": "OQMD"}, {"formula": "MnO2", "space_group": "P4_2/mnm", "share_of_atoms": 0.041, "formation_energy_eV_per_atom": -1.836, "structure_is_from": "the Materials Project"}], "energy_above_that_mixture_meV_per_atom": 61}, "structure": {"cell": {"a": 8.134, "b": 8.134, "c": 8.655, "alpha": 112.52, "beta": 97.78, "gamma": 116.48}, "sites": [["Cu", "1a", 0.0019, -0.005, 0.003], ["Cu", "1a", 0.4931, 0.9987, 0.5129], ["Mg", "1a", 0.6052, 0.8874, 0.1128], ["Mn", "1a", 0.1076, 0.6652, 0.8316], ["Mn", "1a", 0.3563, 0.2886, 0.6768], ["Mn", "1a", 0.6307, 0.6941, 0.3444], ["Mn", "1a", 0.8833, 0.3341, 0.197], ["P", "1a", 0.0692, 0.7875, 0.5414], ["P", "1a", 0.2219, 0.4409, 0.0273], ["P", "1a", 0.4533, 0.1973, 0.2532], ["P", "1a", 0.5297, 0.7657, 0.7527], ["P", "1a", 0.7559, 0.5481, 0.9841], ["P", "1a", 0.9214, 0.2021, 0.4796], ["O", "1a", 0.0742, 0.8167, 0.729], ["O", "1a", 0.0801, 0.2959, 0.0882], ["O", "1a", 0.0762, 0.5984, 0.4255], ["O", "1a", 0.096, 0.2019, 0.5607], ["O", "1a", 0.1082, 0.5073, -0.0618], ["O", "1a", 0.2512, 0.0335, 0.1011], ["O", "1a", 0.2635, 0.9852, 0.5732], ["O", "1a", 0.2939, 0.3225, 0.9083], ["O", "1a", 0.384, 0.7679, 0.8529], ["O", "1a", 0.3964, 0.6556, 0.198], ["O", "1a", 0.4605, 0.1659, 0.417], ["O", "1a", 0.4906, 0.5436, 0.6669], ["O", "1a", 0.5051, 0.4209, 0.3057], ["O", "1a", 0.5268, 0.8318, 0.6104], ["O", "1a", 0.5965, 0.3434, 0.8081], ["O", "1a", 0.6055, 0.159, 0.179], ["O", "1a", 0.6844, 0.6808, 0.0948], ["O", "1a", 0.7296, 0.9265, 0.9185], ["O", "1a", 0.7149, 0.9934, 0.4254], ["O", "1a", 0.8456, 0.4853, 0.0985], ["O", "1a", 0.8897, 0.784, 0.4583], ["O", "1a", 0.9102, 0.6947, 0.9327], ["O", "1a", 0.9139, 0.1664, 0.2863], ["O", "1a", 0.9094, 0.3853, 0.5932]], "relaxed_in": "r²SCAN+U (U = 3 eV on Cu and 1.7 eV on Mn)", "before_relaxation": {"source": "a calculated one from the Materials Project", "space_group": "P1", "cell": {"a": 8.307, "b": 8.359, "c": 8.753, "alpha": 113.56, "beta": 96.07, "gamma": 117.64}, "sites": [["Cu", "1a", 0, 0, 0], ["Cu", "1a", 0.4925, 0.9914, 0.5109], ["Mg", "1a", 0.6271, 0.894, 0.1293], ["Mn", "1a", 0.1201, 0.6872, 0.8495], ["Mn", "1a", 0.3535, 0.2836, 0.6626], ["Mn", "1a", 0.6369, 0.6938, 0.361], ["Mn", "1a", 0.8743, 0.3325, 0.1916], ["P", "1a", 0.065, 0.79, 0.5482], ["P", "1a", 0.228, 0.4585, 0.0374], ["P", "1a", 0.4535, 0.1908, 0.2545], ["P", "1a", 0.5272, 0.7668, 0.7479], ["P", "1a", 0.7512, 0.5471, 0.9839], ["P", "1a", 0.934, 0.2024, 0.4782], ["O", "1a", 0.0553, 0.807, 0.7298], ["O", "1a", 0.0579, 0.2899, 0.0618], ["O", "1a", 0.0582, 0.5963, 0.4219], ["O", "1a", 0.0975, 0.1754, 0.5214], ["O", "1a", 0.1696, 0.5947, 0.0034], ["O", "1a", 0.2561, 0.0504, 0.0993], ["O", "1a", 0.2686, 0.9846, 0.5885], ["O", "1a", 0.2844, 0.3458, 0.8944], ["O", "1a", 0.3776, 0.7862, 0.8305], ["O", "1a", 0.3975, 0.6322, 0.2247], ["O", "1a", 0.4408, 0.1459, 0.4109], ["O", "1a", 0.4739, 0.541, 0.6564], ["O", "1a", 0.5401, 0.4238, 0.3261], ["O", "1a", 0.5557, 0.8413, 0.6105], ["O", "1a", 0.5956, 0.3565, 0.8004], ["O", "1a", 0.5968, 0.1374, 0.1788], ["O", "1a", 0.6842, 0.6774, 0.104], ["O", "1a", 0.7195, 0.9131, 0.9202], ["O", "1a", 0.7211, 0.995, 0.4173], ["O", "1a", 0.8218, 0.46, 0.0779], ["O", "1a", 0.9, 0.8044, 0.4743], ["O", "1a", 0.9185, 0.7041, 0.9487], ["O", "1a", 0.9206, 0.1818, 0.2874], ["O", "1a", 0.9439, 0.3869, 0.6192]]}}, "notes_on_the_results": {"notes": ["DFT reaches this structure both by itself and after a learned potential has taken the relaxation's first steps. No distortion of lower symmetry was looked for, except any that an order of spins or orbitals brings, so the crystal may be unstable against one.", "The crystal's relaxation moved far from the starting structure.", "Through its 6 O, Cu1 shares a face with 1 Mn, edges with 1 Mg and 1 Mn, and corners with 6 P. Through its 6 O, Cu2 shares faces with 2 Mn, an edge with 1 Mg, and corners with 6 P. Through its 7 O, Mg shares a face with 1 Mn, edges with 2 Cu, 1 Mn and 2 P, and corners with 1 Mn and 3 P. Through its 5 to 6 O, each Mn shares faces with 0 to 1 Cu and 0 to 1 Mg, edges with 0 to 1 Cu and 0 to 1 Mg, and corners with 0 to 1 Mg and 5 to 6 P. Through its 4 O, each P shares an edge with 0 to 1 Mg, and corners with 2 Cu, 0 to 1 Mg and 3 to 4 Mn.", "The formation energy is relative to Cu's fitted energy, hcp Mg, Mn's fitted energy, black P (measured enthalpies usually start from red P or else from white P, which lies higher) and O₂'s fitted energy.", "No other structure of this formula was found to lie lower.", "Occupations of the d shells' natural orbitals, out of 1 for each spin, with U = 3 eV on Cu and 1.7 eV on Mn: Cu1, majority 1.00 × 2, 0.99 × 3 and minority 1.00 × 3, 0.99, 0.29; Cu2, majority 1.00 × 2, 0.99 × 3 and minority 1.00 × 3, 0.99, 0.28; Mn1, majority 0.99 × 3, 0.98, 0.41 and minority 0.23, 0.12, 0.09, 0.07, 0.06; Mn2, majority 0.99 × 3, 0.98, 0.41 and minority 0.23, 0.12, 0.09, 0.07, 0.06. Other sites are left out.", "The electrons with a U may settle in several states, and this is the lowest that a search found in this cell.", "The band gap is indirect, from the zone-boundary point k = (0.5, 0, 0) to the zone-boundary point k = (0.5, −0.5, 0.5). Both edges of the gap belong to the majority spin. The least direct gap within one spin lies at the zone-boundary point k = (0.5, −0.5, 0.5). Here k is in the reciprocal axes of the conventional cell."]}, "run_times": {"relaxation_and_ground_state": ["The learned potential PET-OMat, first guess at the structure, which DFT may not use (37 atoms): 28 s on 4 vCPUs (AMD EPYC).", "r²SCAN+U single point, 24 runs (37 atoms, 3×3×3 k-mesh, spin-polarised): from 50 s (light settings) to 2.4 min on 4 vCPUs, summing to 34 min.", "r²SCAN+U single point, 57 runs (spin-polarised): from 17 s (74 atoms, 12 k-points, light settings) to 2.9 min (74 atoms, 72 k-points) on 16 vCPUs, summing to 33 min.", "r²SCAN+U search for the lowest filling of the orbitals, 3 runs (37 atoms, 8 k-points, spin-polarised, light settings): 64 s to 2.3 min each on 4 vCPUs, summing to 5.0 min.", "r²SCAN+U relaxation (37 atoms, 3×3×3 k-mesh, spin-polarised, 7 steps): 8 s on one H100 GPU.", "r²SCAN+U relaxation (37 atoms, 3×3×3 k-mesh, spin-polarised, 8 steps): 84 s on 16 vCPUs (AMD EPYC).", "r²SCAN+U single point with band energies (37 atoms, 144 k-points, bands at 122 k-points, spin-polarised): 11 s on one H100 GPU.", "r²SCAN+U single point with band energies (37 atoms, 144 k-points, bands at 45 k-points, spin-polarised): 2.2 min on 16 vCPUs (AMD EPYC).", "Together these used 12 vCPU-hours and 18 s of an H100."]}}